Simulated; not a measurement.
{"formula": "Cs2CaYbP2", "space_group": "P-4m2", "property": "plasma frequency and Fermi velocity", "method": {"name": "r²SCAN+rVV10", "program": "The DFT code and BoltzTraP2 26.3.1", "known_error": "In our tests on 28 metals, its plasma frequencies missed the measured ones by 13% in the median and were mostly too high, most of all in the magnets Fe and FeSn, at 1.7 and 2.6 times the measured."}, "notes": ["BoltzTraP2 interpolated the bands from 250 irreducible k-points. The sums over the Fermi surface are at 300 K, without spin–orbit coupling. The plasma frequency is Drude's, unscreened. All electrons are taken to have one mean free path λ, which isn't calculated. Correlations that make electrons heavier are left out.", "r²SCAN+rVV10 puts ytterbium's filled 4f states too high, so the real crystal may be a semiconductor, with no Fermi surface.", "The remaining notes are on the crystal's structure and ground state.", "r²SCAN binds trivalent Yb too weakly, by about 0.6 eV for each Yb atom beyond its usual error, and divalent YbCl₂ by 0.4, in our tests against measurement."], "caution": "The crystal's structure or ground state is in some doubt; see the notes after the results.", "values": {"plasma_frequency_eV": 0.61, "rms_fermi_velocity_1e5_m_per_s": 1.41, "resistivity_times_mean_free_path_1e-16_ohm_m2": 398, "lowest_plasma_frequency_eV": 0.44, "highest_plasma_frequency_eV": 0.68, "resistivity_times_mean_free_path_along_best_axis_1e-16_ohm_m2": 331, "resistivity_times_mean_free_path_along_worst_axis_1e-16_ohm_m2": 671}, "structure": {"cell": {"a": 5.018, "c": 8.023}, "sites": [["Cs", "2g", 0, 0.5, 0.3772], ["Ca", "1a", 0, 0, 0], ["Yb", "1b", 0.5, 0.5, 0], ["P", "2g", 0, 0.5, 0.8286]], "relaxed_in": "r²SCAN+rVV10", "starting_structure": "a calculated one from the Open Quantum Materials Database"}, "ground_state": {"method": "r²SCAN+rVV10", "program": "dft", "energy_above_hull_meV_per_atom": 17, "magnetic_order": "none"}, "notes_on_the_results": {"notes": ["The plasma frequency is 0.68 eV in the ab plane and 0.44 along c, with a root mean square of 0.61. On their own k-mesh, these sums have 0.24 states per eV and atom at the Fermi level.", "The resistivity times λ is 331 × 10⁻¹⁶ Ω m² in the ab plane and 671 along c, with a harmonic mean of 398.", "The remaining notes are on the crystal's structure and ground state.", "r²SCAN puts ytterbium's filled 4f states too high, which often closes a gap. In that functional the crystal's electrons nearly fill whole bands, so the real one may well be a semiconductor.", "Spin–orbit coupling takes the ground state's density of states at the Fermi level from 0.34 to 0.00 per eV per atom."]}, "run_times": {"this_property": ["r²SCAN+rVV10 single point with band energies (6 atoms, 216 k-points, bands at 50 k-points): 24 s on 4 vCPUs (Intel Xeon).", "r²SCAN+rVV10 single point with band energies, 4 runs (6 atoms, 216 k-points): from 10 s to 26 s (both of those: bands at 320 k-points) on 16 vCPUs, summing to 66 s.", "BoltzTraP2, band interpolation and Boltzmann transport, 3 runs (6 atoms, 9 bands): from 4 s (50 irreducible k-points) to 6 s (250 irreducible k-points) on 4 vCPUs (AMD EPYC), summing to 16 s.", "Together these used 20 vCPU-minutes."]}}